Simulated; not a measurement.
{"formula": "Ba2Ca4N", "space_group": "I4/mmm", "property": "orbital make-up of the electronic states", "method": {"name": "r²SCAN, with Löwdin's projections of the states", "program": "our DFT code", "known_error": "In our tests on 61 crystals, our DFT code and VASP agreed within 0.05 eV on a centre and 1 point on a share nine times in ten, but another choice of orbitals often changes a share by 10 to 60% of itself, and typically moves a centre by 0.1 eV, or by 0.3 for an early metal's d and 0.7 for a metal's p."}, "notes": ["Our DFT code projects the states on free atoms' orbitals, made orthogonal by Löwdin's method, and our own script averages over energy, so counts and shares are approximate."], "caution": "The crystal's structure or ground state is in some doubt; see the notes after the results.", "structure": {"cell": {"a": 4.992, "c": 23.464}, "sites": [["Ba", "4e", 0, 0, 0.3136], ["Ca", "4c", 0, 0.5, 0], ["Ca", "4e", 0, 0, 0.1006], ["N", "2a", 0, 0, 0]], "relaxed_in": "r²SCAN", "starting_structure": "a calculated one from the Alexandria database"}, "values": {"filled_shells": null, "shares_at_the_fermi_level_percent": null}, "ground_state": {"method": "r²SCAN", "program": "our DFT code", "energy_above_hull_meV_per_atom": 62, "magnetic_order": "antiferromagnetic"}, "notes_on_the_results": {"notes": ["A run for this analysis departs from the ground state's: the energy differs by over 25 meV per atom. So one of the two isn't converged, or they are in different states. For that reason its figures, which follow, don't count as the crystal's values. Filled states per atom, of the shells that this analysis covers, with their centre, and in brackets their mean energies around the 10% and the 90% mark: Ba 5p, 6.0 electrons at −14.59 eV (−14.70 to −14.50); N 2p, 5.0 electrons at −2.73 eV (−3.34 to −1.56). Energies are from the Fermi level, and states are counted down to −12 eV, or −17 for Ba 5p. A shell may have gaps between its marks, and a little weight in a distant band can pull either one far out.", "A run for this analysis departs from the ground state's: the energy differs by over 25 meV per atom. So one of the two isn't converged, or they are in different states. For that reason its figures, which follow, don't count as the crystal's values. States at the Fermi level, per eV and per atom of each element: Ba 5d 0.979, Ca 3d 0.297 and N 2p 0.074. So the states there are 48% Ba 5d, 29% Ca 3d, 2% N 2p and 21% in other orbitals. The d shells of Ba and Ca are wide enough to take in part of their neighbours' states, so their shares can be too high. All the states, of both spins, per eV and atom: 0.586 at the Fermi level. Below it they average 1.044 over 0.3 eV and 0.690 over 1.5 eV, and above it 1.081 and 1.046. Averaged over about 0.1 eV, the curve that gives those means has 0.924 at its own Fermi level, so the figures at the Fermi level depend much on how the states are smeared and sampled. Within 1.5 eV of the Fermi level, and averaged over about 0.1 eV, that density is highest (1.34) at +0.30 eV. It is lowest (0.40) at the lower end of that range.", "The remaining notes are on the crystal's structure and ground state.", "Only some starts reach its moments, and DFT often gives such a metal moments that the real one lacks, so this one's may not be real."]}, "run_times": {"this_property": ["Our DFT code, r²SCAN single point with density of states, 4 runs (14 atoms, 507-point k-mesh for the density of states, spin-polarised): from 94 s (147 k-points) to 3.9 min (363 k-points) on 16 vCPUs (Intel Xeon), summing to 11 min.", "Of these, the runs added for the analysis of the shells (methods run: r²SCAN) used 78 vCPU-minutes.", "Of these, the runs added for the analysis of the Fermi level (methods run: r²SCAN) used 92 vCPU-minutes.", "A calculation may also rest on runs that weren't added for it."]}}